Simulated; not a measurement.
{"formula": "ZnSe", "space_group": "F-43m", "property": "the gap, split-off energies, and Rashba and valley splittings of an insulator", "method": {"name": "a study of the band edges with spin–orbit coupling, starting from the crystal as relaxed in r²SCAN", "program": "dft", "settings": {"functional": "r2SCAN"}, "run_in": "r²SCAN with spin–orbit coupling", "as_run": ["The DFT code calculated the crystal again in r²SCAN with spin–orbit coupling, self-consistently and with no atom moved."], "in_general": "The DFT code finds the band edges self-consistently with spin–orbit coupling, on the ground state's structure. A Rashba or other linear coefficient is half the slope at which the spins' branches part, from where time reversal joins them. In r²SCAN, split-off energies lie typically 5% under the measurements in Carrier and Wei (arXiv:cond-mat/0403409). One giant Rashba splitting matches Sakano's photoemission (arXiv:1205.3005). The gaps are too narrow. The DFT code gives the levels and spins. Our own scripts take their differences and slopes, and take the crystal field out of a split-off energy by Hopfield's model."}, "notes": ["The DFT code calculated the crystal again in r²SCAN with spin–orbit coupling, self-consistently and with no atom moved."], "values": {"band_gap_with_spin–orbit_coupling_in_r²SCAN_in_eV": 1.74, "split-off_energy_of_the_valence_edge_in_r²SCAN_in_eV": 0.372, "spin_splitting_at_the_valence_edge_in_r²SCAN_in_meV": 0, "linear_coefficient_of_the_valence_edge's_spin_splitting_in_r²SCAN_in_eV_Å": null, "share_of_Rashba's_pattern_in_the_valence_edge's_spins_in_r²SCAN_in_%": null, "share_of_the_valence_edge's_spins_on_one_axis_in_r²SCAN_in_%": null, "overall_share_of_the_valence_edge's_spins_on_one_axis_in_r²SCAN_in_%": null, "split-off_energy_of_the_conduction_edge_in_r²SCAN_in_eV": null, "spin_splitting_at_the_conduction_edge_in_r²SCAN_in_meV": 0, "linear_coefficient_of_the_conduction_edge's_spin_splitting_in_r²SCAN_in_eV_Å": 0, "share_of_Rashba's_pattern_in_the_conduction_edge's_spins_in_r²SCAN_in_%": 0, "share_of_the_conduction_edge's_spins_on_one_axis_in_r²SCAN_in_%": null, "overall_share_of_the_conduction_edge's_spins_on_one_axis_in_r²SCAN_in_%": null, "valley_splitting_of_the_valence_edge_in_r²SCAN_in_meV": 0}, "structure": {"cell": {"a": 5.666}, "sites": [["Zn", "4a", 0, 0, 0], ["Se", "4c", 0.25, 0.25, 0.25]], "relaxed_in": "r²SCAN", "starting_structure": "a measured one from the Crystallography Open Database"}, "notes_on_the_results": {"notes": ["Band gap with the coupling: 1.74 eV, direct, at Γ, against 1.86 eV without it.", "Without the coupling, the valence edge at Γ is a threefold level. With it, the edge there is fourfold, counting spins, and a twofold level lies 372 meV lower, which is the split-off energy.", "Without the coupling, the conduction edge isn't a threefold level that lies clear of the other bands, so it gets no split-off energy.", "Spins at the valence edge: the band's two branches lie within 1 meV of each other. At Γ the level is fourfold, or nearly, so no one linear coefficient describes it.", "Spins at the conduction edge: the band's two branches lie within 1 meV of each other. Near Γ they have no splitting that is linear in k, or one with a coefficient under 0.05 eV Å."]}, "run_times": {"this_calculation": ["r²SCAN+SOC single point with band energies (2 atoms, 6×6×6 k-mesh, with a search for the band edges over many further k-points): 6 s on 4 vCPUs (Intel Xeon)."]}}